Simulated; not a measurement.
{"formula": "Sr3Ga2N4", "space_group": "Pnna", "property": "electronic permittivity and Born charges", "method": {"name": "HSE06 perturbation theory, with the ions held, on the structure from r²SCAN", "program": "dft", "known_error": "In our tests of HSE06 on 19 crystals without moments, the electronic permittivity was typically 2% from the measured one, and at worst 35% too low."}, "notes": ["Those differ slightly, which adds to the error of any difference between the runs, and can by itself fail a check.", "The indices and the reflectance, at normal incidence, hold well below the gap and above the vibrations, and the polarisability is by Clausius and Mossotti's relation. A single permittivity is a mean over directions, and the single index and the reflectance follow from the mean electronic permittivity. The principal indices are listed lowest first, and the birefringence is their spread.", "Tensors have x along a and y in the plane of a and b, and a Born tensor is that of the atom at its site's listed position, with a row for each direction of the field. An element's sites are numbered in the structure's order.", "The structure's stability wasn't tested in HSE06.", "The remaining notes are on the crystal's structure and ground state.", "The gap in r²SCAN is typically 20 to 30% too narrow, by our tests."], "caution": "Some of these results are doubtful; see the notes after them.", "values": {"electronic_permittivity": 5.22, "refractive_index": 2.28, "principal_refractive_indices": [2.238, 2.255, 2.358], "birefringence": 0.12, "reflectance_below_the_gap": 0.153, "electronic_polarisability_Å3_per_formula_unit": 20.3, "electronic_permittivity_tensor": [[5.09, 0, 0], [0, 5.56, 0], [0, 0, 5.01]], "born_charges_e": [{"site": "Sr1", "mean": 2.44, "tensor": [[2.7, -0.08, 0], [-0.11, 2.06, 0], [0, 0, 2.57]]}, {"site": "Sr2", "mean": 2.42, "tensor": [[2.38, -0.17, 0.22], [-0.21, 2.44, 0.16], [0.16, 0.16, 2.43]]}, {"site": "Ga1", "mean": 2.13, "tensor": [[1.87, -0.07, 0], [-0.26, 2.95, 0], [0, 0, 1.57]]}, {"site": "Ga2", "mean": 2.25, "tensor": [[1.85, 0, 0], [0, 3.16, 0.17], [0, 0.14, 1.74]]}, {"site": "N1", "mean": -2.93, "tensor": [[-2.95, -0.22, -0.52], [0.01, -3.17, 0.06], [-0.46, 0.09, -2.68]]}, {"site": "N2", "mean": -2.9, "tensor": [[-2.64, 0.14, -0.4], [0, -3.36, 0.01], [-0.41, -0.05, -2.69]]}]}, "structure": {"cell": {"a": 5.943, "b": 10.257, "c": 9.535}, "sites": [["Sr", "4c", 0.25, 0, 0.0959], ["Sr", "8e", 0.1093, 0.1545, 0.4126], ["Ga", "4c", 0.25, 0, 0.7704], ["Ga", "4d", 0.6612, 0.25, 0.25], ["N", "8e", 0.0079, 0.0955, 0.6684], ["N", "8e", 0.1254, 0.6469, 0.6245]], "relaxed_in": "r²SCAN", "starting_structure": "a measured one from the Crystallography Open Database"}, "ground_state": {"method": "r²SCAN", "program": "dft", "energy_above_hull_meV_per_atom": 0, "magnetic_order": "none"}, "notes_on_the_results": {"notes": ["The field's k-mesh was a little too coarse. So HSE06's response is corrected by two thirds of the change that r²SCAN shows from that mesh to a converged one, since HSE06's electronic permittivity changed by about that share in our tests. Uncorrected, the mean electronic permittivity is 5.18.", "The remaining notes are on the crystal's structure and ground state.", "Learned potentials relaxed some other structures of this formula and put them higher, and DFT didn't calculate them, so one may still be lower."]}, "run_times": {"this_property": ["HSE06 single point (36 atoms, 12 k-points): 50 s on 16 vCPUs (AMD EPYC).", "HSE06 DFPT permittivity and Born charges with their ground state (36 atoms, 12 k-points): 29 min on 32 vCPUs (AMD EPYC).", "r²SCAN DFPT permittivity and Born charges with their ground state (36 atoms, 12 k-points): 2.5 min on 16 vCPUs (AMD EPYC).", "r²SCAN DFPT permittivity and Born charges with their ground state (36 atoms, 24 k-points, further k-points of its own for the field's response): 1.8 min on 16 vCPUs (AMD EPYC).", "Together these used 17 vCPU-hours."]}}